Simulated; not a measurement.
{"formula": "Ca2Zn4AlGe3", "space_group": "P-4m2", "property": "optical response and colour of a metal", "method": {"name": "r²SCAN", "program": "dft", "known_error": "In our tests on 21 metals, its reflectance near 633 nm missed the measured one by 4 percentage points in the median, but by 19 to 28 in copper, TiN and AuAl₂, and in an earlier test by 38 in VN."}, "notes": ["The spectrum is that of independent particles, without local fields or spin–orbit coupling. The free electrons' damping isn't calculated, but taken as 0.1 eV. The transitions between bands are smeared by 0.1 eV, and their lifetimes, which would smooth peaks and dips, are left out.", "A reflectance is a flat surface's at normal incidence, and the colour is that of its mirror reflection in daylight. They and ε are means over polarisations. The film is free-standing and has that mean ε, and the sunlight is AM1.5G. The sphere is far smaller than the wavelength, and a value for a range is a mean over photon energy.", "The lowest plasmon is taken as the first energy at which ε₁ rises through zero with an ε₂ under 2, or under 5 if that zero is sharp. The strongest peak of energy loss can lie far higher. Over 8 eV ε₁ often grazes zero, so the plasmon can be many eV wide, and another zero could have counted. Its energy hasn't been tested against measurement."], "values": {"unscreened_plasma_energy_of_free_electrons_eV": 4.37, "least_unscreened_plasma_energy_over_polarisations_eV": 1.42, "polarisation_of_plasmon_and_onset": "across c", "lowest_plasmon_eV": 13.99, "interband_onset_eV": null, "reflectance_percent": {"450 nm": 58, "550 nm": 50, "633 nm": 49, "650 nm": 48}, "permittivity_at_633_nm": {"ε1": 13, "ε2": 22}, "interband_ε2": {"0.5 eV": 14, "0.75 eV": 15, "1 eV": 14, "1.25 eV": 15, "1.5 eV": 12, "2 eV": 22, "3 eV": 22, "5 eV": 6.6}, "colour_CIELAB": {"L*": 76, "a*": 1, "b*": -6, "C*": 6}, "sunlight_absorbed_by_an_opaque_piece_percent": 46, "daylight_through_a_10_nm_film_percent": 19, "width_of_hyperbolic_range_eV": 0.62, "absorption_of_a_small_sphere_in_water_um2_per_um3": {"400 to 700 nm": 9.3, "700 to 1350 nm": 7.1}, "mean_interband_ε2_from_800_to_2500_nm": 14}, "structure": {"cell": {"a": 4.174, "c": 10.84}, "sites": [["Ca", "2g", 0, 0.5, 0.2437], ["Zn", "1a", 0, 0, 0], ["Zn", "1b", 0.5, 0.5, 0], ["Zn", "2g", 0, 0.5, 0.6398], ["Al", "1c", 0.5, 0.5, 0.5], ["Ge", "1d", 0, 0, 0.5], ["Ge", "2g", 0, 0.5, 0.8633]], "relaxed_in": "r²SCAN", "starting_structure": "a calculated one from the Alexandria database"}, "ground_state": {"method": "r²SCAN", "program": "dft", "energy_above_hull_meV_per_atom": 33, "magnetic_order": "none"}, "notes_on_the_results": {"notes": ["The free electrons' plasma energy is 4.37 eV (5.3 across c and 1.4 along c). The plasmon is given for light polarised across c, where the crystal conducts best. That polarisation's ε₁ first rises through zero at 1.45 eV, but with an ε₂ of 9.3 that is too damped to count as a plasmon. The lowest zero that is sharp, or has little loss, is the plasmon at 13.99 eV.", "Up to 8 eV, the mean ε₂ of the transitions between bands has a local peak of 28 at 2.7 eV. For light polarised across c, the ε₂ of the transitions between bands is already over 1 at 0.3 eV, the lowest energy that is looked at, so no onset is given. A clear window, in which it stays under 1 just above the plasmon, is looked for only where the plasmon lies under 5 eV.", "At 633 nm, by axis, ε is 11 + 16i across c and 16 + 33i along c. Depending on the polarisation, it reflects 45% across c and 57% along c, a contrast of 13 points by the unrounded values.", "Between 0.5 and 5 eV, a small sphere of it in water absorbs with its most prominent peak at 1.41 eV, where its cross-section for each volume is 11 μm² per μm³ and ε is −1.7 + 9.7i for the polarisation that absorbs most. By 5 eV that cross-section has risen further, to 67. The sphere's plasmon needs ε₁ near −3.5 and a small ε₂.", "From 0.36 eV to 0.98 eV the crystal is hyperbolic: ε₁ is negative for one polarisation and positive for another, and in both larger in size than ε₂. The loss matters least at 0.52 eV, where ε is −103 + 35i across c and 29 + 9.6i along c. Its lower end is set by the positive ε₁, and just beyond it ε is 13 + 14i along c. Its upper end is set by the negative ε₁, and just beyond it ε is −15 + 15i across c."]}, "run_times": {"this_property": ["r²SCAN single point with independent-particle optics (10 atoms, 324 k-points, 162-point k-mesh for the optics, 123 bands, k·p interpolation between the k-points): 1.8 min on 4 vCPUs (AMD EPYC)."]}}